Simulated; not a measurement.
{"title": "Oxidant's insertion, on α-cristobalite SiO₂(101) with 4.9 single silanols per nm²: first AlMe₂(OiPr) monomer binds at O–H and loses Me as CH₄; and in this step O₃ enters a C–H bond of the grafted group's Me", "sort": "oxidant's insertion", "process": "Steps of this sort occur in a co-reactant's half-cycle of atomic layer deposition. These molecules and this surface are one of many combinations that were calculated for comparison, and need not be a working process.", "equation": "O–AlMe(OiPr)* + O₃ → O–Al(OiPr)(CH₂–OOOH)*", "notation": "A star marks what is bound to the surface. The atoms before a grafted atom count the surface's hydrogens that its ligands have taken, and it may be bonded to more. Me is methyl and OiPr is isopropoxo.", "surface": "α-cristobalite SiO₂(101) with 4.9 single silanols per nm², carrying the product of O–H* + AlMe₂(OiPr) → O–AlMe(OiPr)* + CH₄. Its Al atom is bonded to one O and one OH of the face's own", "molecules": ["AlMe₂(OiPr), isopropoxodimethylaluminium (DMAI)", "O₃, ozone"], "series": [{"series": "on several surfaces: first AlMe₂(OiPr) monomer binds at X–H and loses Me as CH₄; and in this step O₃ enters a C–H bond of the grafted group's Me", "what_changes": "the surface", "here": "α-cristobalite SiO₂(101) with 4.9 single silanols per nm²"}, {"series": "on α-cristobalite SiO₂(101) with 4.9 single silanols per nm²: first a precursor of Al binds at O–H and loses Me as CH₄; and in this step O₃ enters a C–H bond of the grafted group's Me", "what_changes": "the rest of the precursor", "here": "AlMe₂(OiPr) monomer"}, {"series": "on α-cristobalite SiO₂(101) with 4.9 single silanols per nm²: first AlMe₂(OiPr) monomer binds at O–H and loses Me as CH₄; and in this step O₃ enters a C–H bond of the grafted group's L", "what_changes": "which ligand L reacts", "here": "Me"}], "method": {"slab": "The slab was cut from the bulk crystal, with two sheets of tetrahedra. Its lowest layers are held at the bulk's places, and their cut bonds are capped with H. Its top was annealed with the learned potential PET-MAD-S 1.6, and r²SCAN+rVV10 then chose among several forms. The cell has r²SCAN+rVV10's own lattice constants. For this record DFT relaxed all but the 40 held atoms of the slab's 127 (AlSi₃₂C₄H₂₅O₆₅), in a periodic cell of 12.86 by 12.86 Å at 99° (1.63 nm²) that is 27.5 Å high.", "dft": "Plane-wave PAW DFT in our DFT code, with a cutoff of 540 eV (around which the plane waves fade out), the Γ point alone, Gaussian smearing of 0.01 eV and a dipole correction. Each gas is one molecule in a box, at the same cutoff. Structures were converged on r²SCAN+rVV10's own forces, to 0.03 eV/Å unless a doubt says otherwise, by our optimiser, in which a learned potential only chooses the next point. Each energy is then a single point with a search for lower electronic states, magnetic ones included. The values in HSE06-D3(BJ), rev-vdW-DF2 and RPBE are such single points on r²SCAN+rVV10's structures, and not those methods' own minima or saddles. RPBE has no dispersion term, so can put a state that dispersion binds, as it does a large adsorbed molecule, far too high.", "search": "Paths were searched with the potential PET-MAD (PET-MAD-S 1.6, learned from r²SCAN without spin), with D3(BJ) added. From 3 choices of reacting atoms it relaxed 224 poses with the bonds half made, tried to climb from 32 of them to saddles, and drove the bonds from 20 other starts, and found 3 paths, repeats included. A second learned potential made 161 further searches for saddles and relaxed 200 poses of the adsorbed gas. The path that is given began as the second potential's proposal. 5 of the lowest paths were then tried in DFT. The record gives one that runs downhill from the gas if there is one, and otherwise the lowest, preferring those without side reactions. Each saddle has a negative curvature in DFT, and was followed down on both sides. A lower path, or another reaction altogether, may exist. Any barrier between the gas and the path's start wasn't searched for in DFT.", "zero_point_terms": "They are harmonic, from the vibrations of 8 atoms at and around the reacting bonds, with all the others held. Each is for r²SCAN+rVV10's own states, and needn't suit a method whose value is between others."}, "known_errors": ["This sort of step hasn't been checked against measurements. Where 17 of our saddles' energies from the gas were set against experiments, mostly for small molecules on silicon and metals, r²SCAN+rVV10 was off by 0.38 eV on average (70% of their mean size), and too low in 16. On the same structures the error was 0.30 eV (55%) in rev-vdW-DF2, 0.28 eV (51%) in RPBE.", "In 97 random steps of this kind, searched with one potential, a second search with twice the tries found a path more than 0.1 eV lower, or one with no barrier, in 16, where barriers averaged 0.9 eV. Three slower ones hadn't ended, and neither search can find a mechanism that wasn't among its routes.", "On our structures, mostly of non-metals, VASP's single points repeated 133 of r²SCAN+rVV10's barriers to 0.008 eV on average (1% of their mean size), and 159 reaction energies to 0.012 eV (1%). A finer k-mesh moved such values by under 0.01 eV on average (under 1%), and by 0.17 eV at most.", "Energies are electronic ones, extrapolated to no smearing, with no zero-point, thermal or entropy terms and no spin–orbit coupling. They hold for this slab and coverage, and the slab's size wasn't varied for this case."], "doubts": ["Ozone is partly a diradical, which one determinant describes poorly, so its barriers are less sure than the others'."], "reacting_bonds": {"site_and_mechanism": "at a CH₃ bonded to one Al", "bonds_to_form": ["C113–O128", "H116–O130"], "bonds_to_break": ["C113–H116"]}, "outcome": "Two saddles were found on the path.", "values": [{"quantity": "barrier", "definition": "The energy of saddle 2 less that of the path's start. It's the path's largest rise from a minimum to a later saddle.", "eV": {"r²SCAN+rVV10": 0.42, "HSE06-D3(BJ)": 0.52, "rev-vdW-DF2": 0.68, "RPBE": 0.68}, "agreement": "The slab's 3 methods with dispersion span 0.26 eV, or 62% of r²SCAN+rVV10's value.", "zero_point_term_to_add_eV": {"r²SCAN+rVV10": -0.03}}, {"quantity": "saddle's energy from the gas", "definition": "The energy of saddle 2 less that of the reactants apart. It's negative where the saddle lies below the gas's level.", "eV": {"r²SCAN+rVV10": -0.01, "HSE06-D3(BJ)": 0.24, "rev-vdW-DF2": 0.32, "RPBE": 0.76}, "agreement": "The slab's 3 methods with dispersion lie on both sides of zero, and span 0.33 eV.", "zero_point_term_to_add_eV": {"r²SCAN+rVV10": 0.0}}, {"quantity": "reverse barrier", "definition": "The energy of saddle 2 less that of the path's end. It's the largest such rise on the way back from the path's end.", "eV": {"r²SCAN+rVV10": 1.83, "HSE06-D3(BJ)": 2.09, "rev-vdW-DF2": 1.92, "RPBE": 1.77}, "agreement": "The slab's 3 methods with dispersion span 0.26 eV, or 14% of r²SCAN+rVV10's value.", "zero_point_term_to_add_eV": {"r²SCAN+rVV10": -0.15}}, {"quantity": "largest rise", "definition": "Each method's own largest rise from one state to a later one, between the reactants and the products, among the states that it calculated. In r²SCAN+rVV10 it's from the path's start to saddle 2.", "eV": {"r²SCAN+rVV10": 0.42, "HSE06-D3(BJ)": 0.52, "rev-vdW-DF2": 0.68, "RPBE": 0.76}, "agreement": "The slab's 3 methods with dispersion span 0.26 eV, or 62% of r²SCAN+rVV10's value.", "zero_point_term_to_add_eV": {"r²SCAN+rVV10": -0.03}}, {"quantity": "adsorption energy", "definition": "The energy of the path's start less that of the reactants apart. It's negative where the gas binds, before it reacts. Only places near the reacting sites were searched.", "eV": {"r²SCAN+rVV10": -0.43, "HSE06-D3(BJ)": -0.28, "rev-vdW-DF2": -0.36, "RPBE": 0.08}, "agreement": "The slab's 3 methods with dispersion agree on the sign, and span 0.15 eV, or 35% of r²SCAN+rVV10's value. RPBE, without dispersion, has the opposite sign to r²SCAN+rVV10.", "zero_point_term_to_add_eV": {"r²SCAN+rVV10": 0.03}}, {"quantity": "reaction energy", "definition": "The energy of the path's end less that of the reactants apart. It's negative where the step releases energy. The product is the minimum in which this path ends, and may not be the lowest.", "eV": {"r²SCAN+rVV10": -1.84, "HSE06-D3(BJ)": -1.85, "rev-vdW-DF2": -1.6, "RPBE": -1.02}, "agreement": "The slab's 3 methods with dispersion agree on the sign, and span 0.25 eV, or 14% of r²SCAN+rVV10's value. RPBE, without dispersion, has the same sign as r²SCAN+rVV10.", "zero_point_term_to_add_eV": {"r²SCAN+rVV10": 0.15}}, {"quantity": "reaction energy to the lowest product found", "definition": "The same equation's energy, to the lowest product of a separate search over sites and conformers, which a learned potential proposed and DFT relaxed. No path to that product was calculated. This case's series take this value. Its route or site, before it relaxed: at a CH₃ bonded to one Al. In it C113 is bonded to H116, H115, O128 and Al112; H114 is bonded to O130; O128 is bonded to O129 and C113; O130 is bonded to H114 and O129.", "eV": {"r²SCAN+rVV10": -2.35, "HSE06-D3(BJ)": -2.31, "rev-vdW-DF2": -2.11, "RPBE": -1.37}, "agreement": "The slab's 3 methods with dispersion agree on the sign, and span 0.24 eV, or 10% of r²SCAN+rVV10's value. RPBE, without dispersion, has the same sign as r²SCAN+rVV10."}], "rate_constants": {"about": "log₁₀ of rates in s⁻¹ over one saddle at one site, by harmonic transition-state theory. Each takes its method's energies, and r²SCAN+rVV10's quantum vibrations of the atoms that the zero-point terms cover, with those under 50 cm⁻¹ raised to that. The spread is that of the methods with dispersion. It isn't the whole error, since tunnelling, other paths, anharmonic motion and the other atoms' entropy are left out. None is given where a barrier is too low for the theory, or from a molecule that the method binds by under 3kT. They haven't been checked against measurements, and aren't rates of growth or etching.", "tables": [{"of": "From the gas over saddle 2. It's for a free site and an ideal gas at 1 Torr, and holds while adsorbed molecules mostly desorb again. None is given where they would mostly fill the site.", "rates": [{"celsius": 100, "log10_per_second": {"r²SCAN+rVV10": 1.3, "HSE06-D3(BJ)": -2.0, "rev-vdW-DF2": -3.1, "RPBE": -9.1}, "spread_in_decades": 4.4}, {"celsius": 200, "log10_per_second": {"r²SCAN+rVV10": 1.4, "HSE06-D3(BJ)": -1.2, "rev-vdW-DF2": -2.1, "RPBE": -6.8}, "spread_in_decades": 3.5}, {"celsius": 300, "log10_per_second": {"r²SCAN+rVV10": 1.5, "HSE06-D3(BJ)": -0.6, "rev-vdW-DF2": -1.4, "RPBE": -5.2}, "spread_in_decades": 2.9}, {"celsius": 400, "log10_per_second": {"r²SCAN+rVV10": 1.6, "HSE06-D3(BJ)": -0.2, "rev-vdW-DF2": -0.8, "RPBE": -4.1}, "spread_in_decades": 2.4}]}, {"of": "From the path's start over saddle 2. The molecule can desorb instead, so this doesn't rank gases by how readily they react.", "rates": [{"celsius": 100, "log10_per_second": {"r²SCAN+rVV10": 6.5, "HSE06-D3(BJ)": 5.2, "rev-vdW-DF2": 3.1, "RPBE": null}, "spread_in_decades": 3.4}, {"celsius": 200, "log10_per_second": {"r²SCAN+rVV10": 7.7, "HSE06-D3(BJ)": 6.6, "rev-vdW-DF2": 5.0, "RPBE": null}, "spread_in_decades": 2.7}, {"celsius": 300, "log10_per_second": {"r²SCAN+rVV10": 8.4, "HSE06-D3(BJ)": 7.6, "rev-vdW-DF2": 6.2, "RPBE": null}, "spread_in_decades": 2.2}, {"celsius": 400, "log10_per_second": {"r²SCAN+rVV10": 9.0, "HSE06-D3(BJ)": 8.2, "rev-vdW-DF2": 7.0, "RPBE": null}, "spread_in_decades": 2.0}]}, {"of": "Backwards from the path's end over saddle 2.", "rates": [{"celsius": 100, "log10_per_second": {"r²SCAN+rVV10": -9.5, "HSE06-D3(BJ)": -12.9, "rev-vdW-DF2": -10.7, "RPBE": -8.7}, "spread_in_decades": 3.4}, {"celsius": 200, "log10_per_second": {"r²SCAN+rVV10": -4.5, "HSE06-D3(BJ)": -7.2, "rev-vdW-DF2": -5.5, "RPBE": -3.9}, "spread_in_decades": 2.7}, {"celsius": 300, "log10_per_second": {"r²SCAN+rVV10": -1.3, "HSE06-D3(BJ)": -3.5, "rev-vdW-DF2": -2.0, "RPBE": -0.7}, "spread_in_decades": 2.2}, {"celsius": 400, "log10_per_second": {"r²SCAN+rVV10": 1.0, "HSE06-D3(BJ)": -0.9, "rev-vdW-DF2": 0.4, "RPBE": 1.5}, "spread_in_decades": 1.9}]}]}, "states": {"about": "All of these are r²SCAN+rVV10's, unless a key names another method. An atom's number is its place in the cell, and a bonded neighbour is any atom within about 1.3 times the sum of the covalent radii, which at a saddle can be a mere contact. Energies count from the surface before the step, with any arriving gas far away. An imaginary wavenumber is from DFT's curvature along a direction that the optimiser's model gave, so its size is a lower limit. Stiff vibrations are the harmonic ones above 1300 cm⁻¹, of the atoms around the reacting bonds alone. Atoms' moments are Hirshfeld's. A slab's gap and edges are those of the whole thin slab at its k-points, surface states and underside included, so they aren't the material's own. Where a molecule has no bound empty level, its LUMO is a state of its box. The dipole is the whole cell's, and is positive where its positive end is on top.", "in_order": [{"state": "the surface before the step", "is": "a minimum", "lengths_Å": {"C113–H116": 1.09}, "stiff_vibrations_per_cm": [1449, 1454, 3012, 3078, 3087], "bonded_neighbours_Å": {"C113": "H115 1.09, H116 1.09, H114 1.09, Al112 1.94", "H116": "C113 1.09"}, "bader_charges_e": {"C113": -0.74, "H116": -0.02}, "gap_eV": {"r²SCAN+rVV10": 5.28, "HSE06-D3(BJ)": 6.23}, "band_edges_from_the_vacuum_eV": {"r²SCAN+rVV10": {"highest_filled": -6.73, "lowest_empty": -1.45}, "HSE06-D3(BJ)": {"highest_filled": -7.49, "lowest_empty": -1.26}}, "dipole_e_Å": 0.06}, {"state": "the arriving gas", "is": "a molecule of O₃", "bonded_neighbours_Å": {"O128": "O129 1.27", "O130": "O129 1.27"}, "bader_charges_e": {"O128": -0.1, "O130": -0.1}, "moments_muB": {"molecule": 0.0, "O128": 0.34, "O130": -0.34}, "homo_lumo_gap_eV": {"r²SCAN+rVV10": 2.37, "HSE06-D3(BJ)": 4.42}}, {"state": "the path's start", "is": "a minimum", "energy_eV": -0.43, "lengths_Å": {"C113–O128": 3.23, "H116–O130": 4.33, "C113–H116": 1.1}, "stiff_vibrations_per_cm": [1434, 1448, 2996, 3067, 3090], "bonded_neighbours_Å": {"C113": "H115 1.09, H114 1.09, H116 1.10, Al112 1.94", "H116": "C113 1.10", "O128": "O129 1.28", "O130": "O129 1.25"}, "bader_charges_e": {"C113": -0.73, "H116": -0.02, "O128": -0.19, "O130": -0.08, "sum over the atoms from the gas": -0.04}, "moments_muB": {"cell": 0.0, "O130": -0.2, "O128": 0.17}, "gap_eV": {"r²SCAN+rVV10": 0.09, "HSE06-D3(BJ)": 1.54}, "dipole_e_Å": 0.18}, {"state": "saddle 1", "is": "a saddle", "energy_eV": -0.05, "lengths_Å": {"C113–O128": 3.33, "H116–O130": 1.16, "C113–H116": 1.4}, "angles_deg": {"H116–C113–O128": 41, "C113–H116–O130": 171}, "imaginary_wavenumber_per_cm": 662, "stiff_vibrations_per_cm": [1384, 1408, 3067, 3147], "bonded_neighbours_Å": {"C113": "H115 1.09, H114 1.09, H116 1.40, Al112 1.98", "H116": "O130 1.16, C113 1.40", "O128": "O129 1.30", "O130": "H116 1.16, O129 1.39"}, "bader_charges_e": {"C113": -0.74, "H116": 0.41, "O128": -0.28, "O130": -0.4, "sum over the atoms from the gas": -0.55}, "moments_muB": {"cell": 0.0, "C113": -0.49, "O128": 0.43, "O129": 0.34}, "gap_eV": {"r²SCAN+rVV10": 1.79, "HSE06-D3(BJ)": 3.07}, "dipole_e_Å": 0.18}, {"state": "intermediate 1", "is": "a minimum", "energy_eV": -0.08, "lengths_Å": {"C113–O128": 3.32, "H116–O130": 1.03, "C113–H116": 1.72}}, {"state": "saddle 2", "is": "a saddle", "energy_eV": -0.01, "lengths_Å": {"C113–O128": 2.78, "H116–O130": 0.99, "C113–H116": 2.16}, "angles_deg": {"H116–C113–O128": 52, "C113–H116–O130": 156}, "imaginary_wavenumber_per_cm": 135, "stiff_vibrations_per_cm": [1390, 1411, 3069, 3148, 3339], "bonded_neighbours_Å": {"C113": "H114 1.09, H115 1.09, Al112 1.96", "H116": "O130 0.99", "O128": "O129 1.28", "O130": "H116 0.99, O129 1.47"}, "bader_charges_e": {"C113": -0.74, "H116": 0.56, "O128": -0.24, "O130": -0.55, "sum over the atoms from the gas": -0.68}, "moments_muB": {"cell": 0.0, "C113": -0.61, "O128": 0.45, "O129": 0.33}, "gap_eV": {"r²SCAN+rVV10": 1.4, "HSE06-D3(BJ)": 2.32}, "dipole_e_Å": 0.21}, {"state": "the path's end", "is": "a minimum", "energy_eV": -1.84, "lengths_Å": {"C113–O128": 1.49, "H116–O130": 0.97, "C113–H116": 3.02}, "stiff_vibrations_per_cm": [1354, 1419, 3021, 3077, 3653], "bonded_neighbours_Å": {"C113": "H115 1.09, H114 1.10, O128 1.49, Al112 2.00", "H116": "O130 0.97", "O128": "O129 1.42, C113 1.49", "O130": "H116 0.97, O129 1.44"}, "bader_charges_e": {"C113": -0.27, "H116": 0.57, "O128": -0.52, "O130": -0.57, "sum over the atoms from the gas": -1.14}, "gap_eV": {"r²SCAN+rVV10": 4.95, "HSE06-D3(BJ)": 6.21}, "dipole_e_Å": 0.2}]}, "structures": {"about": "Positions in Å of the reacting groups and the atoms that hold them, with the vacuum along +z. The slab is periodic in its plane, so two bonded atoms may be printed a cell apart. The minima and saddles are r²SCAN+rVV10's.", "the path's start": "Al112 2.84 11.67 15.01; C113 3.20 10.42 16.46; H114 3.48 9.44 16.06; H115 2.34 10.27 17.11; H116 4.03 10.76 17.09; O128 6.31 10.10 15.65; O129 7.50 10.57 15.71; O130 7.75 11.59 15.02", "saddle 1": "Al112 2.88 11.72 14.95; C113 3.14 10.36 16.36; H114 3.39 9.33 16.08; H115 2.58 10.36 17.30; H116 4.36 10.92 16.73; O128 6.33 10.24 15.41; O129 6.31 10.33 16.71; O130 5.38 11.26 17.16", "saddle 2": "Al112 2.88 11.70 14.98; C113 3.31 10.40 16.39; H114 3.44 9.35 16.14; H115 3.26 10.53 17.48; H116 5.00 11.61 16.98; O128 5.97 10.05 15.67; O129 6.52 10.53 16.73; O130 5.96 11.84 17.05", "the path's end": "Al112 2.88 11.68 14.98; C113 3.51 10.33 16.32; H114 3.08 9.35 16.13; H115 3.36 10.53 17.38; H116 5.37 12.61 17.04; O128 4.97 10.08 16.15; O129 5.71 10.75 17.16; O130 6.07 12.05 16.67"}, "run_times": ["search for the lowest product with the learned potential PET-MAD and D3(BJ), 2 runs (130 to 132 atoms): 660 to 746 s each on 16 vCPUs (AMD EPYC, Intel Xeon).", "first guesses at the step's saddles with the learned potential PET-MAD and D3(BJ), 2 runs (130 to 132 atoms): 369 to 565 s each on 16 vCPUs (AMD EPYC, Intel Xeon).", "relaxations with a learned potential, and not DFT, 3 runs (127 to 130 atoms): 37 to 65 s each on one shared H100.", "checks of the proposed structures with the learned potential PET-MAD and D3(BJ), 3 runs (130 to 132 atoms): 30 to 257 s each on 8 vCPUs (AMD EPYC, Intel Xeon).", "r²SCAN+rVV10 relaxation in our DFT code, with the learned potential PET-MAD choosing the steps, 14 runs (112 to 130 atoms): 32 to 895 s each on 16 vCPUs (AMD EPYC, Intel Xeon).", "r²SCAN+rVV10 single point in our DFT code, with a search for lower electronic states, 19 runs (112 to 130 atoms): 43 to 368 s each on 16 vCPUs (AMD EPYC, Intel Xeon).", "r²SCAN+rVV10 relaxation of a molecule in our DFT code, with the learned potential PET-MAD choosing the steps, 3 runs (3 to 20 atoms): 18 to 55 s each on 8 vCPUs (AMD EPYC).", "r²SCAN+rVV10 single point of a molecule in our DFT code, with a search for lower electronic states, 3 runs (3 to 20 atoms): 31 to 55 s each on 8 vCPUs (AMD EPYC).", "search for the step's paths with the learned potential PET-MAD and D3(BJ) (130 atoms): 5,750 s on 16 vCPUs (AMD EPYC).", "searches for saddles and their ends with a learned potential, and not DFT, 3 runs (130 atoms): 39 to 410 s each on one shared H100.", "turning groups about their bonds, with no energies: 3 s on 4 vCPUs (AMD EPYC).", "r²SCAN+rVV10 search for saddles and their ends in our DFT code, with the learned potential PET-MAD choosing the steps (130 atoms): 8,155 s on 16 vCPUs (AMD EPYC).", "rev-vdW-DF2 single point in our DFT code, with a search for lower electronic states, 2 runs (127 to 130 atoms): 61 to 78 s each on 16 vCPUs (AMD EPYC).", "RPBE single point in our DFT code, with a search for lower electronic states, 2 runs (127 to 130 atoms): 49 to 56 s each on 16 vCPUs (AMD EPYC).", "HSE06-D3(BJ) single point in our DFT code, with a search for lower electronic states, 2 runs (127 to 130 atoms): 16 to 17 s each on one H200.", "ωB97M-V single point in our DFT code, with a search for lower electronic states (130 atoms): 38 s on one H200.", "rev-vdW-DF2 single point of a molecule in our DFT code, with a search for lower electronic states (3 atoms): 19 s on 8 vCPUs (AMD EPYC).", "RPBE single point of a molecule in our DFT code, with a search for lower electronic states (3 atoms): 10 s on 8 vCPUs (AMD EPYC).", "HSE06-D3(BJ) single point of a molecule in our DFT code, with a search for lower electronic states (3 atoms): 12 s on 8 vCPUs (AMD EPYC).", "rev-vdW-DF2 single points on 4 structures in our DFT code, with a search for lower electronic states (130 atoms): 649 s on 16 vCPUs (AMD EPYC).", "RPBE single points on 4 structures in our DFT code, with a search for lower electronic states (130 atoms): 408 s on 16 vCPUs (Intel Xeon).", "HSE06-D3(BJ) single points on 4 structures in our DFT code, with a search for lower electronic states (130 atoms): 66 s on one H200.", "r²SCAN+rVV10 force constants by finite differences in our DFT code, 5 runs (127 to 130 atoms): 319 to 4,013 s each on 16 vCPUs (AMD EPYC).", "r²SCAN+rVV10 force constants by finite differences in our DFT code (3 atoms): 103 s on 8 vCPUs (AMD EPYC)."]}